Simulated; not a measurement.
{"formula": "CsAgAsSe3", "space_group": "C2/m", "property": "Bader charges", "method": {"name": "r²SCAN+rVV10, with Bader's analysis of the density", "program": "our DFT code", "known_error": "In our tests on over 100 crystals, our DFT code's and VASP's mean charges of an element differed by 0.01 e in the median, and by about 0.3 e at most, in perchlorates, where our DFT code's match a calculation with all the electrons."}, "notes": ["Sites are numbered by element in the order of the structure's list, and are given only where an element's atoms differ by 0.05 e or more.", "A Bader charge is not an oxidation state: in a salt it's usually smaller, and in an alloy it also counts how the atoms share the space.", "Our own script averages the atoms' charges, and gives any maximum of the density on a bond between two like atoms of a non-metal or metalloid to those atoms.", "The remaining notes are on the crystal's structure and ground state.", "r²SCAN+rVV10 puts Cu's and Ag's filled d levels too high, so such a compound's gap is typically 0.6 to 1.1 eV too narrow, and can close."], "structure": {"cell": {"a": 12.626, "b": 7.533, "c": 8.683, "beta": 118.43}, "sites": [["Cs", "4i", 0.2088, 0, 0.7361], ["Ag", "4g", 0, 0.2164, 0], ["As", "4i", 0.4648, 0, 0.3371], ["Se", "4i", 0.2594, 0, 0.1875], ["Se", "8j", 0.0618, 0.243, 0.3162]], "relaxed_in": "r²SCAN+rVV10", "starting_structure": "a calculated one from the Alexandria database"}, "values": {"mean_charges_e": {"Cs": 0.8, "Ag": 0.25, "As": 0.51, "Se": -0.52}, "charges_of_unlike_sites_e": {"Se1": -0.57, "Se2": -0.49}, "mean_basin_volumes_Å3": {"Cs": 36.0, "Ag": 25.9, "As": 18.7, "Se": 33.7}}, "ground_state": {"method": "r²SCAN+rVV10", "program": "our DFT code", "energy_above_hull_meV_per_atom": 47, "magnetic_order": "none"}, "run_times": {"this_property": ["Our DFT code, r²SCAN+rVV10 single point with Bader charges (12 atoms, 5×5×5 k-mesh): 19 s on 16 vCPUs (Intel Xeon)."]}}